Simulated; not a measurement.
{"formula": "Ba6Bi2PSe", "space_group": "P2_1/c", "property": "relaxed structure and formation energy", "method": {"name": "r²SCAN+rVV10", "program": "dft"}, "notes": ["A learned potential took the relaxation's first steps, and DFT finished it. No distortion of lower symmetry was looked for, except any that an order of spins or orbitals brings, so the crystal may be unstable against one.", "The values with spin–orbit coupling rest on a further run, with no atom moved and the spins started along c. All the others leave it out.", "The hull is built from a list of measured and predicted phases of these elements, in the same method. Most of those were relaxed by a learned potential and then loosely by DFT, which in a few left the potential's cell as it was.", "Without spin–orbit coupling, which lowers free atoms of Tl, Pb, Bi and Po, the cohesive energy is too high.", "The states at the Fermi level are averaged over about 0.1 eV.", "A label such as Ba1 counts that element's sites, in the structure's order.", "Our list of phases has no other structure of this formula, so none was compared."], "caution": "Some of these results are doubtful; see the notes after them.", "structure": {"cell": {"a": 7.963, "b": 9.158, "c": 14.237, "beta": 123.79}, "sites": [["Ba", "4e", 0.1185, 0.046, 0.2458], ["Ba", "4e", 0.2337, 0.6962, 0.0622], ["Ba", "4e", 0.3838, 0.1839, 0.0637], ["Bi", "4e", 0.2943, 0.0971, 0.748], ["P", "2a", 0, 0, 0], ["Se", "2d", 0.5, 0, 0.5]], "relaxed_in": "r²SCAN+rVV10", "before_relaxation": {"source": "a calculated one from the Alexandria database", "space_group": "P2_1/c", "cell": {"a": 8.119, "b": 9.201, "c": 14.479, "beta": 124.08}, "sites": [["Ba", "4e", 0.1175, 0.0458, 0.2451], ["Ba", "4e", 0.2376, 0.6978, 0.0628], ["Ba", "4e", 0.3808, 0.1847, 0.0649], ["Bi", "4e", 0.2906, 0.095, 0.7476], ["P", "2a", 0, 0, 0], ["Se", "2d", 0.5, 0, 0.5]]}}, "values": {"formation_energy_eV_per_atom": -1.36, "energy_above_hull_meV_per_atom": 67, "cohesive_energy_eV_per_atom": 3.83, "band_gap_eV": 0.0, "states_at_fermi_level_per_eV_per_atom": 0.36, "unenhanced_sommerfeld_coefficient_mJ_per_K2_per_mol_of_atoms": 0.85, "density_g_per_cm3": 5.2, "volume_Å3_per_atom": 43.15, "magnetic_order": "ferromagnetic", "kind_of_order_is_decided_in_this_method": false, "net_moment_μB_per_formula_unit": 0.98, "formation_energy_with_spin_orbit_eV_per_atom": -1.354, "band_gap_with_spin_orbit_eV": 0.0, "states_at_fermi_level_with_spin_orbit_per_eV_per_atom": 0.36, "dimensions_of_bonding": 3, "is_polar": false, "nearest_neighbours_Å": {"Ba–P": 3.11, "Ba–Se": 3.21, "Ba–Bi": 3.55}, "neighbours": {"Ba1": "1 P at 3.11 Å, 1 Se at 3.21 Å and 2 Bi at 3.55 and 3.59 Å [BaPSeBi₂, with angles of 89 to 139°]", "Ba2": "1 P at 3.19 Å, 1 Se at 3.26 Å and 3 Bi (1 at 3.61, 1 at 3.70 and 1 at 4.17 Å)", "Ba3": "1 P at 3.15 Å, 1 Se at 3.32 Å and 3 Bi (1 at 3.57, 1 at 3.67 and 1 at 4.22 Å)", "Bi": "8 Ba (6 at 3.55 to 3.70 and 2 at 4.17 to 4.22 Å) [1 more Ba at 4.81 Å]", "P": "6 Ba (2 at 3.11, 2 at 3.15 and 2 at 3.19 Å) [PBa₆ octahedron, angles 86 to 94°]", "Se": "6 Ba (2 at 3.21, 2 at 3.26 and 2 at 3.32 Å) [SeBa₆ octahedron, angles 85 to 95°]"}, "lowest_mixture_of_other_formulas": [{"formula": "Ba5Bi2P", "space_group": "Pnma", "share_of_atoms": 0.8, "formation_energy_eV_per_atom": -1.184, "structure_is_by_analogy": true}, {"formula": "BaSe", "space_group": "Fm-3m", "share_of_atoms": 0.2, "formation_energy_eV_per_atom": -2.395, "structure_is_from": "the Materials Project"}], "energy_above_that_mixture_meV_per_atom": 67}, "notes_on_the_results": {"notes": ["A rougher run with slight opposed spins ended close enough in energy to parallel spins that those may not be the lowest, so the kind of order isn't decided.", "The formation energy is relative to bcc Ba, rhombohedral Bi, black P (measured enthalpies usually start from red P or else from white P, which lies higher) and trigonal Se.", "DFT often gives a metal weak moments that the real one lacks, so this one's may not be real."], "on_the_method": {"known_error": "On compounds with a large volume per atom in our tests, it missed measured formation enthalpies by 0.06 eV per atom and volumes by 1.7% on average. Its competing phases and elements may have used any of our builds. Put on one zero, their energies agreed within 0.13 meV per atom in nine of ten, but about one magnetic run in fifty ended in another state."}}, "run_times": {"relaxation_and_ground_state": ["The learned potential PET-MAD, first guess at the structure, which DFT may not use (20 atoms): 11 s on 4 vCPUs (AMD EPYC).", "r²SCAN+rVV10 single point, 11 runs (20 atoms): from 11 s (48 k-points, light settings) to 55 s (48 k-points, spin-polarised, light settings) on 16 vCPUs, summing to 5.1 min.", "r²SCAN+rVV10 relaxation, 5 runs (20 atoms): from 31 s (120 k-points, 2 steps) to 71 s (54 k-points, spin-polarised, 5 steps) on 16 vCPUs, summing to 4.5 min.", "r²SCAN+rVV10 single point with band energies, 2 runs (20 atoms, 120 k-points, spin-polarised): 66 s (bands at 21 k-points) and 1.9 min (bands at 113 k-points) on 16 vCPUs (AMD EPYC).", "r²SCAN+rVV10 single point with density of states (20 atoms, 24 k-points, 192-point k-mesh for the density of states, spin-polarised): 59 s on 16 vCPUs (AMD EPYC).", "r²SCAN+rVV10+SOC single point with density of states (20 atoms, 24 k-points, 192-point k-mesh for the density of states): 2.6 min on 16 vCPUs (AMD EPYC).", "Together these used 4.3 vCPU-hours."]}}